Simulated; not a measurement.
{"material": "amorphous SiO₂/largely crystalline HfO₂ with an oxide layer of 75% Ti and 25% Dy", "family": "dipole layers between amorphous silica and largely crystalline hafnia", "design": {"dopant": "Dy", "codopant": "Ti", "share": 75}, "added_cations_1e14_per_cm2": {"Dy": 1.81, "Ti": 5.44}, "method": "Learned potentials made this structure. NEP89 quenched the two films, and PET-MAD relaxed them, and then, with every mass set to 25 u, melted the middle of the stack at 5000 K, held it at 3200 K for 4.5 ps, cooled it to 1400 K in 9 ps and then to 100 K, and relaxed it. r²SCAN in our DFT code at 500 eV (PAW, Γ point, dipole correction) then relaxed it for up to 12 steps, towards 0.12 eV/Å. Atoms tagged 0 stayed where the potentials put them, and those tagged 2 moved as one body. The undoped stacks' and crystalline oxides' values were calculated beforehand in our DFT code, with the same PAW files. A threshold shift is the vacuum step of a blank, which is the same stack with a layer of HfO₂, less this stack's. The learned potential is poor for open 4f shells, so it melted Y in place of Dy, and only the DFT relaxation tells the two apart. There Dy is trivalent, with its 4f electrons held in the core, so their levels are left out of the gap.", "check_against_measurements": "This method missed its check: for six elements, differences between mean shifts were 0.32 V off, where 0.25 was allowed and predicting no change gives 0.44. That supports a large change's direction, and not its size. The other quantities are unchecked. Measured with Dy alone, in other stacks: about −0.25 V from a 1 nm cap, of which an unknown share reached the interface (Van Elshocht et al., Journal of Vacuum Science and Technology B 27, 209, 2009). Measured with Ti alone, in other stacks: about +0.25 V for 1 nm of its oxide (Maeng et al., Applied Physics Letters 96, 082905, 2010).", "limits": "There is no silicon channel, gate metal or fixed charge, and the layer was put at the interface by hand. The potentials have no explicit long-range electrostatics. PET-MAD's energies favour large dipoles more than r²SCAN's do, so it probably exaggerates differences between layers. The slab's free faces can set its gap. The melt's height is fixed by an assumed volume for each oxide, which the added thickness mostly repeats.", "note": "This is one small glass. Its step scatters from glass to glass by 0.6 to 1.2 V, depending on the layer, so only the mean of many is a prediction. A state's shares are as our DFT code divides it among the atoms, and another division would give other shares.", "caution": "Some of these results are doubtful; see the notes after them.", "zero_of_the_shifts": "The blank only adds HfO₂ to HfO₂, which should shift nothing, yet its vacuum step lies 0.26 ± 0.05 V from that of the stack with no layer, for an unknown cause. So the zero of these shifts is unsure by about that much, and those from the blank were mostly more negative than the measured ones. This layer's mean shift is negative from the blank and positive from the stack with no layer, so the calculation doesn't show which way it moves a threshold.", "threshold_shift_of_all_cells_V": {"mean": -0.011, "standard_error": 0.064, "cells": 127, "mean_from_the_stack_with_no_layer": 0.257}, "r2SCAN": {"vacuum_step_hafnia_less_silica_eV": -1.736, "slab_gap_eV": 3.061, "highest_filled_state_shares": {"O": 0.94, "Si": 0.03, "Hf": 0.0, "Ti": 0.01, "Dy": 0.01}, "lowest_empty_state_shares": {"O": 0.22, "Si": 0.0, "Hf": 0.02, "Ti": 0.75, "Dy": 0.01}, "threshold_shift_V": 0.117, "largest_force_left_eV_per_angstrom": 0.062, "dopants": {"Dy": {"effective_coordination_number": 5.54, "oxygen_bond_angstrom": 2.26, "share_of_its_oxygens_on_Si": 0.42, "share_of_its_oxygens_on_Hf": 0.33}, "Ti": {"effective_coordination_number": 4.86, "oxygen_bond_angstrom": 1.898, "share_of_its_oxygens_on_Si": 0.36, "share_of_its_oxygens_on_Hf": 0.41}}, "Si_O_Si_bridges": 41, "oxygens_on_one_Si": 14, "O_O_bonds": 0}, "structure_from_the_learned_potentials": {"cell_angstrom": [10.5, 10.5, 29.0], "elements": "O O O O O O Si Si O Si Si O Si Si O O O Si O O O O O Si O Si O O O O O O Si O O Si Si Si O Si O O O O Si O O O Si O O Si Si Si O Si O O O Si O Si O O O Si O O O Si O O O Hf O Hf O O Hf O O O O O Hf Hf O O O O O O Hf O Hf O O O O Hf O O O O O O Hf Hf Hf Hf O O Hf O O O Hf Hf O O O Hf O O O Hf Hf Hf O Hf O O O Hf Hf O O Hf O O O O O Hf Ti O Ti O Ti O O O Ti Ti Dy O O O O O O O O O Ti Dy O", "tags": "01001011010111000000111110000110010111011001010100001110001000111111111121122112221212221211211211112221111212112222212221212222212112111211211111111111111111111111111", "positions_angstrom": [[6.141, 8.973, 7.359], [9.624, 3.516, 12.887], [9.391, 1.949, 9.119], [10.166, 5.298, 6.313], [0.789, 7.761, 9.947], [6.963, 2.756, 8.472], [8.325, 3.202, 9.264], [1.081, 9.844, 12.776], [1.742, 6.793, 5.541], [5.048, 8.79, 10.428], [8.683, 5.002, 6.919], [10.274, 0.178, 13.26], [8.121, 3.112, 12.443], [4.814, 6.33, 16.252], [5.403, 3.307, 6.514], [3.148, 7.397, 7.718], [1.824, 9.548, 8.042], [3.17, 6.574, 6.313], [3.683, 3.306, 8.492], [4.172, 9.455, 9.108], [4.356, 9.694, 11.61], [8.934, 0.306, 11.096], [8.985, 7.435, 11.374], [3.625, 3.126, 10.111], [4.982, 7.163, 10.319], [0.199, 6.823, 6.063], [8.494, 9.266, 6.635], [4.538, 7.1, 5.585], [6.724, 8.22, 5.064], [2.102, 9.711, 14.038], [3.928, 1.609, 10.579], [7.877, 6.436, 6.698], [0.592, 8.653, 8.629], [4.773, 4.229, 10.62], [10.077, 9.801, 9.112], [9.05, 0.418, 9.531], [0.118, 7.282, 11.338], [5.714, 1.224, 16.696], [7.638, 0.006, 8.873], [7.625, 8.081, 12.077], [7.358, 5.201, 16.29], [3.407, 5.007, 6.565], [8.854, 4.558, 8.493], [0.719, 5.788, 11.584], [5.357, 8.448, 6.002], [5.927, 7.491, 16.114], [4.016, 9.436, 6.344], [1.417, 4.238, 14.682], [8.147, 7.855, 5.853], [7.968, 3.675, 6.234], [6.979, 1.038, 6.526], [7.304, 10.127, 7.347], [3.456, 0.565, 11.735], [4.532, 5.693, 9.851], [7.031, 4.033, 13.266], [4.506, 4.257, 7.48], [0.11, 7.644, 7.465], [5.345, 5.358, 8.394], [8.024, 9.346, 13.048], [3.329, 9.028, 7.793], [9.567, 7.525, 5.085], [6.842, 2.643, 6.862], [7.974, 3.357, 10.841], [3.027, 4.935, 12.728], [8.704, 7.695, 17.082], [8.752, 0.239, 12.675], [3.579, 1.315, 13.187], [3.198, 6.65, 16.044], [6.639, 8.765, 10.937], [2.182, 5.052, 11.369], [0.673, 8.296, 12.497], [1.89, 0.075, 11.576], [10.352, 3.634, 23.934], [3.337, 9.501, 18.456], [10.246, 7.792, 19.671], [10.35, 10.324, 22.409], [5.101, 9.206, 22.122], [7.046, 7.807, 19.464], [5.134, 6.882, 19.721], [5.1, 6.484, 21.922], [5.101, 3.955, 22.112], [6.848, 3.635, 23.932], [0.094, 9.898, 16.35], [8.6, 9.21, 22.116], [4.981, 1.553, 19.891], [6.85, 5.073, 22.403], [10.353, 6.44, 23.874], [10.348, 1.191, 23.886], [6.601, 2.538, 16.959], [1.599, 9.205, 22.117], [10.399, 5.277, 20.27], [3.228, 2.629, 20.176], [1.6, 7.732, 23.506], [10.401, 10.475, 20.241], [3.314, 4.064, 18.675], [8.601, 3.96, 22.12], [1.611, 0.258, 18.282], [10.317, 4.354, 16.686], [1.708, 5.508, 18.251], [6.947, 8.75, 17.478], [5.108, 1.234, 21.925], [8.6, 6.487, 21.92], [3.347, 8.88, 23.936], [8.153, 3.062, 19.121], [3.317, 7.921, 19.959], [5.081, 8.503, 18.352], [6.842, 4.183, 18.057], [1.6, 2.486, 23.511], [8.566, 6.622, 19.87], [5.1, 7.734, 23.509], [1.527, 3.033, 18.452], [6.566, 10.386, 16.451], [10.352, 5.071, 22.403], [3.351, 6.438, 23.878], [1.605, 6.482, 21.92], [10.349, 8.882, 23.933], [3.35, 10.319, 22.408], [10.39, 9.435, 18.408], [6.85, 6.441, 23.877], [6.851, 8.883, 23.935], [8.601, 1.239, 21.925], [1.522, 1.53, 19.858], [1.602, 3.952, 22.116], [3.358, 9.707, 16.332], [3.352, 3.632, 23.933], [3.351, 5.07, 22.403], [8.6, 7.737, 23.505], [5.102, 2.487, 23.507], [3.353, 1.19, 23.877], [8.663, 1.173, 19.73], [1.596, 1.232, 21.928], [5.009, 5.72, 17.869], [3.422, 0.106, 20.225], [6.851, 10.325, 22.41], [10.134, 3.805, 18.8], [10.318, 2.517, 20.345], [3.42, 5.423, 20.204], [8.601, 2.486, 23.512], [8.445, 9.962, 18.505], [9.88, 2.163, 15.256], [6.855, 1.192, 23.885], [9.901, 1.598, 17.967], [6.766, 5.393, 20.173], [1.618, 6.823, 19.754], [3.251, 0.511, 15.007], [2.916, 5.839, 10.103], [9.139, 6.019, 16.457], [8.97, 5.457, 14.595], [7.025, 5.519, 14.304], [7.013, 6.918, 13.067], [6.772, 0.592, 20.252], [4.724, 0.821, 18.011], [10.144, 3.833, 14.605], [0.344, 1.205, 16.453], [3.611, 3.641, 14.332], [4.739, 1.598, 15.441], [2.159, 3.517, 10.735], [0.455, 6.623, 15.935], [7.895, 1.579, 12.99], [5.169, 5.261, 15.011], [2.032, 1.607, 15.63], [1.673, 8.24, 18.076], [8.721, 5.368, 18.306], [5.241, 3.358, 19.005], [1.658, 5.192, 16.355], [1.717, 8.337, 15.733], [3.19, 4.085, 16.579]]}, "structure_after_r2SCAN": {"cell_angstrom": [10.5, 10.5, 29.0], "elements": "O O O O O O Si Si O Si Si O Si Si O O O Si O O O O O Si O Si O O O O O O Si O O Si Si Si O Si O O O O Si O O O Si O O Si Si Si O Si O O O Si O Si O O O Si O O O Si O O O Hf O Hf O O Hf O O O O O Hf Hf O O O O O O Hf O Hf O O O O Hf O O O O O O Hf Hf Hf Hf O O Hf O O O Hf Hf O O O Hf O O O Hf Hf Hf O Hf O O O Hf Hf O O Hf O O O O O Hf Ti O Ti O Ti O O O Ti Ti Dy O O O O O O O O O Ti Dy O", "tags": "01001011010111000000111110000110010111011001010100001110001000111111111121122112221212221211211211112221111212112222212221212222212112111211211111111111111111111111111", "positions_angstrom": [[6.141, 8.973, 7.359], [9.626, 3.743, 12.796], [9.391, 1.949, 9.119], [10.166, 5.298, 6.313], [0.83, 7.792, 9.953], [6.963, 2.756, 8.472], [8.326, 3.203, 9.255], [1.107, 10.029, 12.702], [1.742, 6.793, 5.541], [5.063, 8.822, 10.418], [8.683, 5.002, 6.919], [10.3, 0.349, 13.205], [8.134, 3.247, 12.419], [4.842, 6.749, 16.114], [5.403, 3.307, 6.514], [3.148, 7.397, 7.718], [1.824, 9.548, 8.042], [3.17, 6.574, 6.313], [3.683, 3.306, 8.492], [4.172, 9.455, 9.108], [4.355, 9.731, 11.588], [8.91, 0.34, 11.084], [9.038, 7.572, 11.4], [3.657, 3.178, 10.113], [5.026, 7.191, 10.334], [0.199, 6.823, 6.063], [8.494, 9.266, 6.635], [4.538, 7.1, 5.585], [6.724, 8.22, 5.064], [2.146, 10.004, 13.95], [3.979, 1.641, 10.479], [7.877, 6.436, 6.698], [0.592, 8.653, 8.629], [4.807, 4.275, 10.614], [10.077, 9.801, 9.112], [9.049, 0.421, 9.521], [0.168, 7.397, 11.369], [5.755, 1.667, 16.548], [7.638, 0.006, 8.873], [7.659, 8.234, 12.042], [7.394, 5.609, 16.165], [3.407, 5.007, 6.565], [8.854, 4.558, 8.493], [0.78, 5.909, 11.633], [5.357, 8.448, 6.002], [5.937, 7.922, 15.986], [4.016, 9.436, 6.344], [1.456, 4.625, 14.563], [8.147, 7.855, 5.853], [7.968, 3.675, 6.234], [6.979, 1.038, 6.526], [7.304, 10.127, 7.347], [3.5, 0.632, 11.648], [4.564, 5.731, 9.841], [7.05, 4.174, 13.244], [4.506, 4.257, 7.48], [0.11, 7.644, 7.465], [5.345, 5.358, 8.394], [8.035, 9.474, 13.058], [3.329, 9.028, 7.793], [9.567, 7.525, 5.085], [6.842, 2.643, 6.862], [7.955, 3.408, 10.816], [3.147, 5.188, 12.668], [8.736, 8.114, 16.93], [8.765, 0.366, 12.664], [3.689, 1.442, 13.05], [3.228, 7.053, 15.902], [6.661, 8.864, 10.895], [2.239, 5.177, 11.354], [0.734, 8.464, 12.477], [1.912, 0.22, 11.48], [10.379, 4.146, 23.78], [3.38, 9.958, 18.319], [10.272, 8.272, 19.538], [10.377, 10.837, 22.255], [5.127, 9.718, 21.968], [7.086, 8.268, 19.299], [5.168, 7.365, 19.57], [5.126, 6.996, 21.768], [5.128, 4.467, 21.958], [6.875, 4.147, 23.778], [0.143, 10.319, 16.222], [8.627, 9.722, 21.962], [5.005, 2.017, 19.738], [6.877, 5.585, 22.248], [10.38, 6.953, 23.72], [10.375, 1.703, 23.732], [6.604, 3.004, 16.817], [1.626, 9.717, 21.963], [10.432, 5.762, 20.122], [3.252, 3.103, 20.03], [1.626, 8.244, 23.352], [10.445, 10.956, 20.094], [3.342, 4.535, 18.56], [8.628, 4.472, 21.966], [1.678, 0.725, 18.107], [10.352, 4.782, 16.549], [1.735, 5.971, 18.107], [6.982, 9.182, 17.307], [5.135, 1.746, 21.771], [8.627, 6.999, 21.766], [3.374, 9.393, 23.782], [8.203, 3.507, 18.945], [3.35, 8.396, 19.811], [5.127, 8.97, 18.219], [6.87, 4.634, 17.937], [1.627, 2.998, 23.357], [8.61, 7.098, 19.707], [5.126, 8.246, 23.355], [1.554, 3.497, 18.3], [6.626, 10.841, 16.308], [10.379, 5.583, 22.249], [3.378, 6.95, 23.724], [1.632, 6.994, 21.766], [10.375, 9.394, 23.779], [3.377, 10.831, 22.254], [10.415, 9.911, 18.274], [6.876, 6.953, 23.723], [6.877, 9.395, 23.781], [8.628, 1.751, 21.771], [1.55, 1.996, 19.693], [1.629, 4.464, 21.962], [3.426, 10.083, 16.206], [3.378, 4.144, 23.779], [3.378, 5.583, 22.249], [8.626, 8.249, 23.35], [5.129, 2.999, 23.353], [3.38, 1.702, 23.723], [8.692, 1.633, 19.577], [1.623, 1.744, 21.774], [5.028, 6.174, 17.741], [3.452, 0.588, 20.077], [6.877, 10.837, 22.256], [10.177, 4.276, 18.67], [10.349, 2.992, 20.199], [3.438, 5.909, 20.065], [8.628, 2.999, 23.357], [8.476, 10.405, 18.37], [9.923, 2.553, 15.172], [6.882, 1.704, 23.731], [9.978, 1.984, 17.848], [6.807, 5.868, 20.022], [1.647, 7.296, 19.603], [3.318, 0.841, 14.853], [2.941, 5.885, 10.03], [9.171, 6.432, 16.297], [8.996, 5.768, 14.45], [7.035, 5.717, 14.201], [6.98, 7.081, 12.982], [6.798, 1.07, 20.101], [4.765, 1.275, 17.862], [10.182, 4.199, 14.466], [0.442, 1.614, 16.33], [3.664, 3.952, 14.328], [4.772, 2.005, 15.292], [2.23, 3.6, 10.815], [0.464, 7.007, 15.749], [7.946, 1.723, 12.989], [5.196, 5.608, 14.944], [2.106, 2.005, 15.406], [1.694, 8.696, 17.949], [8.766, 5.825, 18.159], [5.276, 3.825, 18.887], [1.671, 5.585, 16.212], [1.744, 8.714, 15.653], [3.212, 4.508, 16.473]]}, "notes_on_the_results": {"known_limit": "Where our DFT code holds a lanthanide's 4f shell in the core, it uses pslibrary's PAW files with an added f projector. That projector was set by agreement with VASP, so a repeat in VASP isn't wholly independent. "}, "run_times": ["melt and quench of 2 cells with the learned potential PET-MAD, 64 runs (167 atoms): 2,048 to 5,146 s each on 4 vCPUs (AMD EPYC, Intel Xeon).", "r²SCAN relaxation in our DFT code, 127 runs (167 atoms): 100 to 1,174 s each on 16 vCPUs (AMD EPYC, Intel Xeon).", "HSE06 single point in our DFT code, 4 runs (167 atoms): 507 to 1,115 s each on 16 vCPUs (AMD EPYC, Intel Xeon)."]}